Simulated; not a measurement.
{"film": "amorphous In–Ga oxide (In:Ga = 2:1)", "defect": "an oxygen vacancy", "method": "Plane-wave PAW DFT in VASP 6.6.1, with the potentials In_d, Ga_d_GW, Zn, O and H, at 450 eV, in a periodic amorphous cell of about 72 metal atoms, made self-consistent at the one k-point (¼, ¼, ¼). Each run begins with a rough one in PBEsol, which in a charged cell gives a BRMIX warning, as it starts from neutral atoms. Every run is a single point at a structure that r²SCAN relaxed in our DFT code, in a cell that a learned potential had quenched. A defect's structure is a minimum from a search about one site. It needn't be the lowest there, nor its charge the stable one. The cell has one defect for about 100 O, and a uniform background cancels any charge. Its O are matched to the perfect film's by the least movement, which also names any vacant site, and a distance from the defect is from the nearest of that site and its H. r²SCAN and LAK are meta-GGAs, and HSE06 is a screened hybrid. A shift is a core electron's binding energy, as XPS sees it, less its element's mean in the perfect cell. An initial-state shift has no hole, and is that of the depth of r²SCAN's 1s level, for the metals too. A shift with the hole comes from the cost in total energy of taking an electron from one atom's O 1s, In 3d, Ga 2p or Zn 2p shell and out of the cell, while the valence electrons relax, without spin, and the atoms and the other core electrons are held. That cost less the 1s level's depth is set against its mean over eight O, or two atoms of that metal, drawn at random from the perfect cell, and the difference is added to the initial-state shift. A defect's cell is aligned with the perfect one on the levels of the half of the atoms that lie furthest from the defect. The atoms described are any hydroxyl's O, the nearest metal to any H on metal and, where electrons are trapped, the nearby metal or pair of metals whose spheres gain most s electrons in r²SCAN. Beside an H, those must also match the metals that hold the electrons in our DFT code. If that leaves no O or no metal, the most changed one is added, which is that within 4 Å whose 1s level the defect moves most, up or down. In, Ga and Zn count as bonded to O within 2.65, 2.35 and 2.5 Å, and to H within 2.45, 2.2 and 2.25, and H to O within 1.3.", "film's_making": "The film is modelled by 8 cubic, periodic and stoichiometric cells of 180 atoms, with no surface and no hydrogen of their own. A learned potential cooled each from a melt, at 10 K/ps from 1,900 to 700 K, at no pressure. r²SCAN relaxed the cells to zero pressure, though a cube keeps a shear stress of about 1 GPa, and aged them: it put a vacancy (neutral, and +2) or a proton at each O, or a hydride beside each metal atom, relaxed, undid that and relaxed again, and kept any form that was over 0.04 eV lower with no O–O or metal–metal bond. A wider search can still find lower ones. A sputtered or ALD film isn't made so, and its structure may differ.", "known_errors": "An initial-state shift can have the wrong sign beside a defect: in our first 450 or so defects, r²SCAN's hole added 0.4 to 1.0 eV at a hydroxyl, and took 0.3 to 1.0 eV from a metal with trapped electrons, 0.2 ± 0.1 from a hydride's metal and 0.1 ± 0.2 from an O beside a vacancy. Beside a charged defect that was alone, with no free carriers, the shifts would be roughly 0.2 eV higher for each positive charge and lower for each negative one, which can be 100% of them, and that isn't added. The few drawn atoms leave the zero of the shifts with a hole unsure by about 0.04 eV, or 8% of a shift of 0.5 eV. In five defects' cells, a cutoff of 600 eV or four k-points moved r²SCAN's shifts by at most 0.01 eV, or 2% of their mean size. Between gases, such shifts were within about 5% of those of PySCF with all electrons, though each metal had only two or three gases. No larger cell was tried, and no second code has repeated a film.", "lab_check": "Against hydroxyls' measured O 1s shifts in eight crystalline hydroxides and oxyhydroxides, r²SCAN's were 14% (0.16 eV) off on average, mostly too small, which passes our bar of 25%. LAK's and HSE06's were 12% off. In amorphous InGaZnO₄, ZnGa₂O₄ and ZnAl₂O₄, seven separations of O 1s from a metal's line, less the same in that metal's own oxide, were 92% (0.23 eV) off in r²SCAN, which misses that bar, though the sources themselves scatter by 0.1 to 0.3 eV. The shifts of metal–metal bonds in GaSe and InSe had the right sign and were 33% too small, but are too few for a test. No shift at a vacancy or a hydride was checked.", "series": "XPS shifts: oxygen vacancies in amorphous In–Ga oxide (In:Ga = 2:1)", "cell": {"name": "cell 1, site 177", "atoms_with_no_defect": "In48 Ga24 O108", "side_Å": 13.25, "film's_density_g/cm³": 6.44}, "charge": "0", "metals_about_the_vacant_site_in_the_perfect_film": "In3Ga", "atoms_within_4_Å_of_the_defect_or_described_below,_by_their_numbers_in_this_cell,_xyz_in_Å": "the vacant site: 0.00 0.00 0.00; In 9: -0.72 1.00 1.19; O 106: 1.45 -0.61 1.18; In 25: -1.55 -0.09 -1.23; Ga 69: 0.73 -2.05 0.23; O 122: -0.98 -2.19 -0.45; In 34: 2.30 1.28 0.62; O 111: 1.11 2.47 -0.80; O 129: -0.11 -0.12 -2.83; O 87: 0.93 1.85 2.21; O 131: 1.84 -2.15 -1.23; Ga 63: -0.60 3.01 -1.25; Ga 71: 1.10 -1.50 -2.81; O 75: -2.19 0.39 2.53; O 172: -1.12 3.13 0.71; O 83: -2.11 1.99 -1.82; O 151: -0.12 -1.84 3.05; Ga 56: 1.63 -1.10 2.99; O 127: -3.59 0.06 -0.31; O 158: 1.07 -3.50 1.34; O 72: 3.58 1.31 -1.01; Ga 60: -1.92 -1.37 3.17", "about_this_form": ["In r²SCAN this form's highest filled level lies 0.3 to 0.7 eV under the conduction edge. ", "The film doesn't go back once this defect is undone, so its changes include a lasting rearrangement."], "atoms": [{"line": "O 1s of atom 106", "is": "the most changed O within 4 Å", "neighbours_(and_how_many_O_each_metal_has)": "Ga at 1.87 Å (4 O), Ga at 1.88 Å (4 O), In at 2.15 Å (5 O)", "from_the_defect_Å": 1.97, "in_the_perfect_film": "Ga at 1.81 Å (4 O), Ga at 1.96 Å (5 O), In at 2.08 Å (6 O)", "moved_from_there_Å": 0.67, "initial-state_shift_in_r²SCAN_eV": 0.85, "of_which_the_change_from_the_perfect_film_eV": 1.06, "shift_with_the_hole_eV": {"r²SCAN": 0.87, "LAK": 0.87, "HSE06": 0.89}}, {"line": "In 3d of atom 9", "is": "a metal with a share of the trapped electrons", "neighbours": "O at 2.08, 2.12 and 2.22 Å; nearest metal In at 2.79 Å", "from_the_defect_Å": 1.71, "in_the_perfect_film": "O at 2.03, 2.07, 2.11, 2.12 and 2.45 Å; nearest metal Ga at 3.06 Å", "moved_from_there_Å": 0.38, "s_electrons_gained_in_r²SCAN": 0.17, "initial-state_shift_in_r²SCAN_eV": 0.49, "of_which_the_change_from_the_perfect_film_eV": 0.15, "shift_with_the_hole_eV": {"r²SCAN": -0.12, "LAK": -0.16, "HSE06": -0.14}}, {"line": "In 3d of atom 25", "is": "a metal with a share of the trapped electrons", "neighbours": "O at 2.15, 2.23, 2.24, 2.27 and 2.31 Å; nearest metal In at 2.79 Å", "from_the_defect_Å": 1.99, "in_the_perfect_film": "O at 2.12, 2.13, 2.18, 2.21, 2.28, 2.40 and 2.45 Å; nearest metal Ga at 3.24 Å", "moved_from_there_Å": 0.25, "s_electrons_gained_in_r²SCAN": 0.1, "initial-state_shift_in_r²SCAN_eV": 0.51, "of_which_the_change_from_the_perfect_film_eV": 0.49, "shift_with_the_hole_eV": {"r²SCAN": 0.03, "LAK": -0.01, "HSE06": 0.0}}], "other_atoms_within_4_Å": {"columns": "the atom (and its neighbours), its distance from the defect in Å, its initial-state shift in r²SCAN, and the change in that from the perfect film, in eV", "rows": ["Ga 69 (4 O, was 5 O) 2.19 0.54 0.63", "O 122 (In3Ga) 2.44 0.54 0.63", "In 34 (5 O, was 6 O) 2.71 0.29 0.27", "O 111 (In2Ga) 2.83 -0.10 0.06", "O 129 (In2Ga) 2.83 0.27 0.21", "O 87 (In4) 3.03 0.21 0.09", "O 131 (InGa2) 3.09 0.65 0.44", "Ga 63 (5 O) 3.31 -0.09 0.12", "Ga 71 (4 O) 3.37 0.36 0.22", "O 75 (In3Ga) 3.37 0.34 -0.20", "O 172 (In2Ga2) 3.40 0.50 0.29", "O 83 (In2Ga2, was In3Ga) 3.42 0.42 0.51", "O 151 (Ga3) 3.56 0.70 0.05", "Ga 56 (4 O) 3.58 0.58 0.49", "O 127 (In4) 3.60 0.36 0.31", "O 158 (InGa3) 3.90 0.88 0.41", "O 72 (In3, was In3Ga) 3.95 -0.06 0.07", "Ga 60 (4 O) 3.95 0.16 -0.08"]}, "initial-state_shifts_in_r²SCAN_of_the_cell's_107_O": {"mean_change_from_the_perfect_film_of_the_13_within_4_Å_eV": 0.3, "greatest_eV": {"here": 1.06, "at_the_same_sites_in_the_perfect_film": 1.0}, "number_over_+0.8_eV": {"here": 5, "at_the_same_sites_in_the_perfect_film": 2}}, "mean_seconds_for_one_hole_on_16_vCPUs,_with_the_last_two_starting_from_r²SCAN's_orbitals": {"the start in PBEsol": 341, "r²SCAN": 587, "LAK": 806, "HSE06": 3025}, "run_times": ["r²SCAN ground state, with core levels and field gradients, in VASP, 2 runs (179 to 180 atoms): 1,194 to 1,201 s each on 16 vCPUs (AMD EPYC).", "single points with a core hole in r²SCAN, then LAK, then HSE06, in VASP, 3 runs (179 atoms): 3,645 to 5,789 s each on 16 vCPUs (AMD EPYC, Intel Xeon).", "LAK ground state, with core levels and field gradients, in VASP (179 atoms): 1,753 s on 16 vCPUs (AMD EPYC).", "HSE06 ground state, with core levels and field gradients, in VASP (179 atoms): 3,699 s on 16 vCPUs (AMD EPYC)."]}